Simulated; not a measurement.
{"formula": "C4H8N10O6", "space_group": "P2_1/c", "property": "effective masses", "method": {"name": "r²SCAN+rVV10 without spin–orbit coupling or phonons, as the bare bands' conductivity masses, averaged over each edge's carriers at 300 K", "program": "The DFT code and BoltzTraP2 26.3.1"}, "notes": ["A carrier's mass is the harmonic mean over directions.", "The distance to the next band is the least at one k-point, among the states within 0.1 eV of the edge.", "Values are capped at 50 mₑ. A heavier mass is only rough, and the interpolation's noise can make it far too light.", "Coordinates of k are in the reciprocal axes of the conventional cell.", "The remaining notes are on the crystal's structure and ground state.", "In a crystal of molecules, the gap in r²SCAN+rVV10 was typically 35 to 45% narrower than by G₀W₀ in our tests."], "structure": {"cell": {"a": 5.011, "b": 17.902, "c": 6.25, "beta": 114.84}, "sites": [["C", "4e", 0.0698, 0.0331, 0.0632], ["C", "4e", 0.4097, 0.1088, 0.2904], ["H", "4e", 0.0975, 0.1986, 0.2025], ["H", "4e", 0.0607, 0.091, 0.6062], ["H", "4e", 0.3621, 0.1232, 0.7759], ["H", "4e", 0.5166, 0.5053, 0.755], ["O", "4e", 0.045, 0.7143, 0.8146], ["O", "4e", 0.2693, 0.0783, 0.6917], ["O", "4e", 0.4942, 0.7455, 0.0481], ["N", "4e", 0.0653, 0.5968, 0.4537], ["N", "4e", 0.1489, 0.1436, 0.187], ["N", "4e", 0.2928, 0.6993, -0.0271], ["N", "4e", 0.3217, 0.6292, 0.0527], ["N", "4e", 0.3605, 0.0376, 0.211]], "relaxed_in": "r²SCAN+rVV10", "starting_structure": "a measured one from the Crystallography Open Database"}, "values": {"electron_mass_mₑ": 14, "electron_masses_by_direction_mₑ": {"at 7° from the normal to the bc plane": 9.3, "at 7° from c": 19, "along b": 22}, "electron_density_of_states_mass_mₑ": 13, "effective_density_of_conduction_states_at_300_K_per_cm3": 1.2e+21, "conduction_bottom_at": "near k = (0.46, 0, −0.57)", "distance_to_the_next_conduction_band_eV": 0.0, "hole_mass_mₑ": 5.9, "hole_masses_by_direction_mₑ": {"along [101]": 2.7, "along b": 8.3, "at 12° from [10−1]": "over 50"}, "hole_density_of_states_mass_mₑ": 11, "effective_density_of_valence_states_at_300_K_per_cm3": 9e+20, "valence_top_at": "near k = (0.46, 0, −0.57)", "distance_to_the_next_valence_band_eV": 0.0}, "ground_state": {"method": "r²SCAN+rVV10", "program": "dft", "energy_above_hull_meV_per_atom": 386, "magnetic_order": "none"}, "notes_on_the_results": {"notes": ["Holes, whose edge lies at a point near k = (0.46, 0, −0.57): 2.71 mₑ along [101], 8.33 along b and 57 at 12° from [10−1], with a harmonic mean of 5.93. Their density-of-states mass, with all bands and valleys, is 10.9 mₑ. At the edge's own wavevector, the next band lies 0.06 eV lower. Among the states within 0.1 eV of the edge, that vertical distance falls to zero.", "The remaining notes are on the crystal's structure and ground state.", "Its volume ends 7% smaller than in the measured structure from which it began. The calculation leaves out thermal and zero-point expansion."], "on_the_method": {"known_error": "We have no test on crystals of molecules or on bands as narrow as its electrons' and holes', whose masses depend strongly on the functional, and whose real carriers often hop as small polarons."}}, "run_times": {"this_property": ["r²SCAN+rVV10 single point with band energies, 6 runs (56 atoms, 20 k-points): from 15 s (bands at 2 k-points) to 67 s (bands at 320 k-points) on 16 vCPUs (Intel Xeon), summing to 4.8 min.", "BoltzTraP2, band interpolation and Boltzmann transport (56 atoms, 8 bands, 474 irreducible k-points): 6 s on 4 vCPUs (AMD EPYC).", "Together these used 78 vCPU-minutes."]}}